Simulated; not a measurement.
{"formula": "Fe3CoSi4", "space_group": "R3", "property": "magnetic moments under pressure", "method": {"name": "r²SCAN, from cells of slightly less and more volume with the shape and atoms relaxed, at 0 K", "program": "dft", "known_error": "In our tests of r²SCAN on three strongly magnetic metals, the net moment's fall with pressure was within 12% of the measured one in two of them, but three times too small in YFe₂, and in 29 crystals whose d ln m/d ln V was 1 or more, another meta-GGA found no magnetic order in half, and typically differed by a factor of two in the rest."}, "notes": ["The remaining notes are on the crystal's structure and ground state.", "r²SCAN can give a metal moments that are too large, or that the real one lacks, and can choose the wrong order."], "structure": {"cell": {"a": 6.25, "c": 7.657}, "sites": [["Fe", "9b", 0.0186, 0.7603, 0], ["Co", "3a", 0, 0, 0.5208], ["Si", "3a", 0, 0, 0.2261], ["Si", "9b", 0.1032, 0.3931, 0.4307]], "relaxed_in": "r²SCAN", "starting_structure": "a calculated one from the Open Quantum Materials Database"}, "values": {"log_moment_slope_with_log_volume": 1.76, "hydrostatic_bulk_modulus_GPa": 222}, "ground_state": {"method": "r²SCAN", "program": "dft", "energy_above_hull_meV_per_atom": 0, "magnetic_order": "ferromagnetic"}, "notes_on_the_results": {"notes": ["With 2% less and more volume (steps of 0.02 in ln V), and the shape and atoms relaxed, in the same magnetic order, the pressure changes by +4.68 and −4.19 GPa, which is a bulk modulus of 222 GPa. Each 1% of volume changes a by 0.33% and c by 0.33%.", "The integral of the spin density's size, which is 0.56 μB per atom, changes by −3.27% when squeezed and by +3.77% when stretched, so d ln m/d ln V is 1.76. The net moment changes by −0.059 and +0.073 μB per formula unit."]}, "run_times": {"this_property": ["r²SCAN relaxation in a fixed cell, 5 runs (8 atoms, 1,024 k-points, spin-polarised): from 22 s (2 steps) to 46 s (4 steps) on 16 vCPUs (AMD EPYC), summing to 2.6 min."]}}